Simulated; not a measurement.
{"formula": "La", "space_group": "P6_3/mmc", "property": "relaxed structure and ground state", "method": {"name": "RPBE", "program": "dft", "in_general": "The crystal is relaxed with density functional theory in a plane-wave PAW code, using RPBE, a GGA functional, with spin. DFT starts from a learned potential's guess (PET-MAD or PET-OMat) where that lies near the starting structure, and from the starting structure too where the guess goes far. A few collinear magnetic orders are tried wherever a moment survives, and the relaxation keeps the starting symmetry unless such an order lowers it. All this is at 0 K, for perfectly ordered crystals, without zero-point energy, spin–orbit coupling, a Hubbard U or long-range dispersion forces."}, "notes": ["Formation energy: 0.000 eV per atom, from double hcp La (space group P6_3/mmc)."], "structure": {"cell": {"a": 3.832, "c": 12.306}, "sites": [["La", "2a", 0, 0, 0], ["La", "2c", "1/3", "2/3", 0.25]], "relaxed_in": "RPBE", "starting_structure": "a measured one from the Crystallography Open Database", "before_relaxation": {"space_group": "P6_3/mmc", "cell": {"a": 3.77, "c": 12.159}, "sites": [["La", "2a", 0, 0, 0], ["La", "2c", "1/3", "2/3", 0.25]]}}, "values": {"volume_Å3_per_atom": 39.13, "density_g_per_cm3": 5.9, "formation_energy_eV_per_atom": 0.0, "band_gap_eV": 0.0, "magnetic_order": "none"}, "measured": ["Measured at an unlisted temperature: a = 3.770 Å and c = 12.159 Å (Wyckoff, Crystal Structures, volume 1, 1963; COD 9008525). The relaxed volume is 4.6% larger."], "notes_on_the_results": {"notes": ["Relaxed La: space group P6_3/mmc, 4 atoms in the primitive cell, 39.13 Å³ per atom, 5.90 g/cm³", "Neighbours: La1 has 12 La (6 at 3.79 and 6 at 3.83 Å) [cuboctahedron]. La2 has 12 La (6 at 3.79 and 6 at 3.83 Å) [anticuboctahedron].", "Magnetism: no moments. No lower state came from starting with parallel spins.", "Band gap (RPBE): none, so it is a metal. The density of states at the Fermi level, averaged over about 0.1 eV, is 1.89 per eV per atom."]}, "run_times": {"this_calculation": ["RPBE single point, 3 runs (4 atoms): from 2 s (243 k-points, light settings) to 6 s (243 k-points, spin-polarised, light settings) on 4 vCPUs (AMD EPYC), summing to 11 s.", "RPBE relaxation, 2 runs (4 atoms): 14 s (400 k-points, 7 steps) and 22 s (1,734 k-points, 4 steps) on 4 vCPUs (AMD EPYC).", "RPBE single point with band energies (4 atoms, 400 k-points, bands at 152 k-points): 7 s on 4 vCPUs (AMD EPYC).", "Together these used 3.6 vCPU-minutes."]}}